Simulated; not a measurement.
{"formula": "CuSe3I", "space_group": "R-3m", "property": "orbital make-up of the electronic states", "method": {"name": "r²SCAN+rVV10, with Löwdin's projections of the states", "program": "our DFT code", "known_error": "In our tests on 61 crystals, our DFT code and VASP agreed within 0.05 eV on a centre and 1 point on a share nine times in ten, but another choice of orbitals often changes a share by 10 to 60% of itself, and typically moves a centre by 0.1 eV, or by 0.3 for an early metal's d and 0.7 for a metal's p."}, "notes": ["Our DFT code projects the states on free atoms' orbitals, made orthogonal by Löwdin's method, and our own script averages over energy, so counts and shares are approximate.", "A shell's centre is the mean energy of the middle 80% of its filled states, over all its element's atoms, and its marks are the means around their 10% and 90% points. Its count includes its share of the bonds, so a formally empty shell has one too.", "Energies are from the valence-band top, and states are counted down to −12 eV, or −17 for Se 4p and I 5p. A shell may have gaps between its marks, so its centre is a mean and needn't be a level. Weight in a distant band can pull a mark far out, and the centre too.", "The shares of the highest filled and the lowest empty state are means over any states that are degenerate with them. Those within 0.3 eV can differ, since a flatter band nearby can outweigh that state.", "The rest of the states lies in shells that aren't named, such as most elements' outer s, or in no orbital, as between the atoms. Most metals' empty p shells aren't projected on, so their neighbours' counts and shares take in part of that weight.", "These states are calculated without spin–orbit coupling, which would split I 5p and Se 4p.", "The remaining notes are on the crystal's structure and ground state.", "r²SCAN+rVV10 puts Cu's and Ag's filled d levels too high, so such a compound's gap is typically 0.6 to 1.1 eV too narrow, and can close."], "values": {"filled_shells": {"Cu 3d": {"electrons_per_atom": 9.8, "centre_eV": -1.46, "lower_mark_eV": -2.9, "upper_mark_eV": -0.4}, "Se 4p": {"electrons_per_atom": 4.1, "centre_eV": -3.54, "lower_mark_eV": null, "upper_mark_eV": -0.7}, "I 5p": {"electrons_per_atom": 5.4, "centre_eV": -2.29, "lower_mark_eV": -4.3, "upper_mark_eV": -0.4}}, "shares_within_0.3_eV_of_the_valence_band_top_percent": {"Cu 3d": 46, "Se 4p": 29, "I 5p": 23, "the rest": 2}, "shares_within_0.3_eV_of_the_conduction_band_bottom_percent": {"Se 4p": 76, "Cu 3d": 7, "I 5p": 3, "the rest": 14}, "shares_of_the_highest_filled_state_percent": {"Se 4p": 41, "Cu 3d": 37, "I 5p": 21, "the rest": 1}, "shares_of_the_lowest_empty_state_percent": {"Se 4p": 74, "Cu 3d": 9, "I 5p": 1, "the rest": 16}}, "structure": {"cell": {"a": 14.045, "c": 14.22}, "sites": [["Cu", "18h", 0.1649, 0.8351, 0.2207], ["Se", "18h", 0.0866, 0.9134, 0.1186], ["Se", "18h", 0.087, 0.913, 0.5404], ["Se", "18h", 0.088, 0.912, 0.8062], ["I", "18f", 0.3501, 0, 0]], "relaxed_in": "r²SCAN+rVV10", "starting_structure": "a measured one from the Crystallography Open Database"}, "ground_state": {"method": "r²SCAN+rVV10", "program": "our DFT code", "energy_above_hull_meV_per_atom": 0, "magnetic_order": "none"}, "notes_on_the_results": {"notes": ["Part of Se 4p lies far down, among the s bands, which pull its lower mark down to −7.3 eV, so that isn't given as a value."]}, "run_times": {"this_property": ["Our DFT code, r²SCAN+rVV10 single point with density of states (30 atoms, 3×3×3 k-mesh, 6×6×6 k-mesh for the density of states): 60 s on 16 vCPUs (AMD EPYC)."]}}